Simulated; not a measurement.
{"formula": "C6H15BrN3NaO3", "space_group": "P31c", "property": "lattice thermal conductivity", "of": {"temperature_K": 600}, "method": {"name": "the phonons' Boltzmann equation with three-phonon, four-phonon and isotope scattering, and wave-like tunnelling between branches, on forces from r²SCAN+rVV10", "program": "The DFT code, phono3py 4.13 and FourPhonon 1.3, with our own scripts for the force constants", "known_error": "In our tests near 300 K, some in PBEsol, crystals that were too anharmonic for this method or had imaginary modes came out at 0.3 to 4 times the measured value."}, "notes": ["An element's sites are numbered in the order in which the structure lists them.", "Wavevectors q are in the reciprocal axes of the conventional cell.", "The remaining notes are on the crystal's structure and ground state.", "The gap in r²SCAN+rVV10 is typically 20 to 30% too narrow, by our tests."], "caution": "Some of these results are doubtful; see the notes after them.", "values": {"conductivity_W_per_m_K": null}, "structure": {"cell": {"a": 7.984, "c": 8.732}, "sites": [["Na", "2b", "1/3", "2/3", -0.0035], ["C", "6c", 0.1402, 0.4986, 0.4018], ["C", "6c", 0.1619, 0.6909, 0.3509], ["O", "6c", 0.1317, 0.6867, 0.1893], ["N", "6c", 0.0505, 0.3904, 0.8583], ["H", "6c", 0.0565, 0.2695, 0.886], ["H", "6c", 0.0601, 0.4, 0.7422], ["H", "6c", 0.0493, 0.708, 0.4087], ["H", "6c", 0.0913, 0.781, 0.166], ["H", "6c", 0.1461, 0.5043, 0.5274], ["Br", "2a", 0, 0, 0.1014]], "relaxed_in": "r²SCAN+rVV10", "starting_structure": "a measured one from the Crystallography Open Database"}, "ground_state": {"method": "r²SCAN+rVV10", "program": "dft", "energy_above_hull_meV_per_atom": 130, "magnetic_order": "none"}, "notes_on_the_results": {"notes": ["The conductivity isn't settled, since the calculation gives its phonons a mean width of 41.8% of their frequencies, counting none as over 100%, which is too wide for the method, whose limit is 8%. That width may be the method's error, since the crystal has stiff bonds, with phonons up to 3523 cm⁻¹, and where such bonds swing, as in a molecular ion, this method can overstate four-phonon scattering. Without four-phonon scattering, whose calculated rates are unsure once they are so high, the mean width would be 3.9%. The fitted force constants give no imaginary phonon.", "The solution itself came to 2.45 W/(m K), as a mean over directions. That and the figures below may be far off, and count as no values. In our tests, crystals that were too anharmonic mostly came out at 0.4 to 0.9 times their measured conductivities, but CuI at 4 times. The force constants were fitted to the forces in 48 randomly displaced supercells, with Born charges found by perturbation theory with r²SCAN.", "By direction, the solution came to 2.12 W/(m K) in the plane of a and b, and 3.12 along c.", "The heat capacity is 3.01 MJ/(m³ K). In displacements as large as classical thermal motion's, the cubic forces are 17% of the harmonic ones. The strongest bonds set that figure, which says little of a loosely held atom. Over all the modes, most of which carry little heat, the phonons' widths are on average 41.8% of their frequencies, and would be 3.9% without four-phonon scattering. Four-phonon collisions make 54% of the scattering of those that carry the heat.", "Half of the heat is carried by phonons below 41 cm⁻¹, and nine tenths below 67, in a spectrum that reaches 3523 and whose widest gap runs from 1619 to 2997. Half is carried by free paths of over 4.4 nm, in modes that hold 0.38% of the heat capacity. Half is carried by phonons that are faster than 2.2 km/s, and half by those that live longer than 1.4 ps. These medians follow whichever modes still carry the heat, so more scattering can raise them.", "By frequency, 25% of the heat is carried below 30 cm⁻¹, and from there, in steps of 10 cm⁻¹, the shares are 21, 31, 7, 6, 3, 2 and 1%, with 4% above 100. By branch, counted from the lowest at each wavevector, the first 6 carry 31, 29, 23, 1, 6 and 1%, and the other 168 together 8%.", "These are the 8 modes with the largest shares of the heat on this mesh of 75 wavevectors, each with its number of equivalent wavevectors, its frequency, speed and lifetime, and their joint share: branch 2 at q = (1/5, 0, 1/3), ×12, 39 cm⁻¹, 2.2 km/s, 2.1 ps, 16.8%; branch 3 at q = (1/5, 0, 0), ×6, 44 cm⁻¹, 4.1 km/s, 1.4 ps, 15.9%; branch 1 at q = (1/5, 0, 0), ×6, 22 cm⁻¹, 2.2 km/s, 4.3 ps, 14.5%; branch 3 at q = (0, 0, 1/3), ×2, 48 cm⁻¹, 3.2 km/s, 1.5 ps, 6.0%; branch 5 at q = (1/5, 0, 1/3), ×12, 62 cm⁻¹, 2.9 km/s, 0.33 ps, 4.5%; branch 2 at q = (0, 0, 1/3), ×2, 29 cm⁻¹, 2.1 km/s, 2.4 ps, 3.9%; branch 1 at q = (0, 0, 1/3), ×2, 29 cm⁻¹, 2.1 km/s, 2.4 ps, 3.9%; branch 1 at q = (2/5, 0, 0), ×6, 42 cm⁻¹, 1.8 km/s, 2.0 ps, 3.9%. The modes nearest Γ also stand for the longer waves that the mesh misses, so their shares, and those of the lowest frequencies, depend on the mesh. The four-phonon rates are sampled at random, so the lifetime and share of a mode that is scattered mostly that way can be far off.", "It would be 13% higher without four-phonon scattering, the same with one isotope of each element, and the same by relaxation times. Tunnelling between modes gives 94% of it, or 2.3 W/(m K), which is left out of the shares of the heat above. In grains of 100 nm, whose walls scatter every phonon, it is 2.44 W/(m K), or 100% as much. That includes 2.3 W/(m K) of tunnelling, which was calculated again with the walls' scattering added to the modes' widths. Of the heat in those grains, tunnelling aside, half is carried below 42 cm⁻¹ and nine tenths below 71, and the lowest three branches carry 83%. With tunnelling, the conductivity within such a grain is 2.11 W/(m K) along a, 2.11 along b and 3.11 along c. Tunnelling isn't calculated again for the mean values without four-phonon scattering and with one isotope of each element, but is held at 2.3 W/(m K).", "By the fitted force constants, the lowest optical mode at Γ is 53 cm⁻¹, with 43% of its kinetic energy on C (23% on C1 and 19% on C2), 24% on N, 11% on H and 10% on O; and the lowest mode of the waves that double the cell, at A, is 41 cm⁻¹, moving the atoms mostly perpendicular to c, with 31% of its kinetic energy on C (16% on C1 and 15% on C2), 26% on Br, 17% on N and 13% on O. A mode can be low because its atoms are heavy, so these shares needn't show which atom is held most loosely.", "At 600 K its phonons are strongly damped. Heat then also shifts their frequencies, which is left out, and can change the value by a third or more. The widths and the four-phonon share may be too high, and the conductivity too low, since the crystal has stiff bonds, with phonons up to 3523 cm⁻¹, and where such bonds swing, as in a molecular ion, this method can overstate four-phonon scattering. Hydrogen's zero-point motion is large, and its effect on the force constants is left out. In our test, r²SCAN gave LiH 1.5 times its measured conductivity, and NaH 3 times a pressed pellet's.", "A separate calculation of its harmonic spectrum, by frozen waves, found no imaginary mode at its own wavevectors."]}, "run_times": {"this_property": ["Drawing of randomly displaced supercells: 12 s on 4 vCPUs (AMD EPYC).", "r²SCAN+rVV10 single point, 52 runs: from 8 s (174 atoms, 2 k-points) to 43 s (290 atoms, 6 k-points) on 16 vCPUs (AMD EPYC), summing to 14 min.", "r²SCAN DFPT permittivity and Born charges with their ground state (58 atoms, 3×3×3 k-mesh, further k-points of its own for the field's response): 21 s on 16 vCPUs (AMD EPYC).", "phono3py and FourPhonon, phonon Boltzmann transport with three-phonon scattering and randomly sampled four-phonon processes, after a fit of force constants to given forces (58 atoms, 75 three-phonon q-points): 14 min on 16 vCPUs (AMD EPYC).", "Together these used 7.5 vCPU-hours."]}}